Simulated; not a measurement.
{"formula": "Sr2Ni3PtSn4", "space_group": "P-4m2", "property": "Bader charges", "method": {"name": "r²SCAN, with Bader's analysis of the density", "program": "our DFT code", "known_error": "In our tests on over 100 crystals, our DFT code's and VASP's mean charges of an element differed by 0.01 e in the median, and by about 0.3 e at most, in perchlorates, where our DFT code's match a calculation with all the electrons."}, "notes": ["Sites are numbered by element in the order of the structure's list, and are given only where an element's atoms differ by 0.05 e or more.", "A Bader charge is not an oxidation state: in a salt it's usually smaller, and in an alloy it also counts how the atoms share the space.", "Our own script averages the atoms' charges, and gives any maximum of the density on a bond between two like atoms of a non-metal or metalloid to those atoms.", "Electrons between the atoms, as in an electride, count as an atom's unless the density has a maximum there.", "The values leave out spin–orbit coupling."], "values": {"mean_charges_e": {"Sr": 1.39, "Ni": -0.54, "Pt": -1.22, "Sn": 0.01}, "charges_of_unlike_sites_e": {"Ni1": -0.33, "Ni2": -0.64, "Sn1": -0.08, "Sn2": -0.07, "Sn3": 0.09}, "mean_basin_volumes_Å3": {"Sr": 18.6, "Ni": 18.0, "Pt": 25.6, "Sn": 24.0}}, "structure": {"cell": {"a": 4.516, "c": 10.445}, "sites": [["Sr", "2g", 0, 0.5, 0.2455], ["Ni", "1a", 0, 0, 0], ["Ni", "2g", 0, 0.5, 0.6235], ["Pt", "1b", 0.5, 0.5, 0], ["Sn", "1c", 0.5, 0.5, 0.5], ["Sn", "1d", 0, 0, 0.5], ["Sn", "2g", 0, 0.5, 0.8701]], "relaxed_in": "r²SCAN", "starting_structure": "a calculated one from the Alexandria database"}, "ground_state": {"method": "r²SCAN", "program": "our DFT code", "energy_above_hull_meV_per_atom": 42, "magnetic_order": "none"}, "run_times": {"this_property": ["Our DFT code, r²SCAN single point with Bader charges (10 atoms, 432 k-points): 50 s on 4 vCPUs (AMD EPYC)."]}}